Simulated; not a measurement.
{"formula": "Hf6PtAu", "space_group": "Pm-3", "property": "electric field gradients and quadrupole couplings", "method": {"name": "r²SCAN", "program": "dft", "known_error": "In our tests on 74 crystals, 83 quadrupole couplings of various elements lay typically 10% from the measured ones, and within 25% four times in five, though small ones can be far off."}, "notes": ["The gradients are for atoms at rest. Vzz is the tensor's principal value of largest size. A coupling is the size of eQVzz/h, for the isotope's tabulated quadrupole moment Q (Stone, IAEA, INDC(NDS)-0833, 2021).", "Spin–orbit coupling is left out, which can move the gradients at and beside Hf, Pt and Au. In our tests it moved some heavy elements' by next to nothing, and Bi's in Bi₂Se₃ by over half."], "values": {"sites": {"Hf": {"Vzz_1e21_V_per_m2": 27.4, "asymmetry": 0.32, "Vzz_axis": "along ⟨100⟩ (towards a neighbouring Hf)", "isotope": "177Hf", "quadrupole_coupling_size_MHz": 2236, "highest_NQR_line_MHz": 474}, "Pt": {"Vzz_1e21_V_per_m2": 0.0}, "Au": {"Vzz_1e21_V_per_m2": 0.0}}}, "structure": {"cell": {"a": 5.409}, "sites": [["Hf", "6f", 0.2477, 0, 0.5], ["Pt", "1a", 0, 0, 0], ["Au", "1b", 0.5, 0.5, 0.5]], "relaxed_in": "r²SCAN", "starting_structure": "a calculated one from the Alexandria database"}, "ground_state": {"method": "r²SCAN", "program": "dft", "energy_above_hull_meV_per_atom": 64, "magnetic_order": "none"}, "run_times": {"this_property": ["r²SCAN single point with electric field gradients (8 atoms, 2,662 k-points): 10 s on 16 vCPUs (AMD EPYC).", "r²SCAN single point with electric field gradients (8 atoms, 1,372 k-points): 54 s on 4 vCPUs (Intel Xeon).", "Together these used 6.3 vCPU-minutes."]}}